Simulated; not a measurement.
{"step": "Co(tmeda)Cl* + Al(CH3)3Cl* → Co(tmeda)(CH3)Cl* + Al(CH3)2Cl*", "abbreviations": {"tmeda": "tetramethylethylenediamine, C6H16N2"}, "face": "CoAl(110)", "about": "Part of a network of reactions for the thermal atomic layer deposition of CoAl on itself. The slab was cut from the crystal at rev-vdW-DF2's lattice (a = 2.839 Å), and is 6.2 Å thick, with its lowest 50% of atoms held and Al and Co outermost. It's the face that NiAl and RhAl have lowest in rev-vdW-DF2, and its surface energy is 5% above that of CoAl's own lowest, (210), at the middle of the film's range of chemical potentials. In rev-vdW-DF2's tests of this slab with Cl, CO and an adatom, a finer k-mesh than the energies' moved an energy of adsorption by up to 0.02 eV (0.8%), a wider cell (where the site was the same) by 0.006 eV (0.3%), and more held layers by 0.04 eV (1.9%), where the percentages are of those energies' mean size. The clean slab has no moment in rev-vdW-DF2, but r²SCAN+rVV10 has a magnetic state that is 41 meV an atom lower, which isn't used.", "method": "Plane-wave PAW DFT in our DFT code. rev-vdW-DF2 made the structures and vibrations, from starts that learned potentials proposed, and r²SCAN+rVV10, optB88-vdW and RPBE are single points on those structures. optB88-vdW is close kin to rev-vdW-DF2, so their agreement shows little, and RPBE has no dispersion, so it binds large fragments too weakly. A star marks what is adsorbed. Each fragment is alone in its cell on a clean face, where a film that grows is crowded and rough. Energies are electronic, with no zero-point energy unless they say so. The slab is Al56Co56, with its lowest 56 atoms held, in a cell of 1.60 nm² by 25 Å, with a dipole correction. Its k-mesh is 2×2 shifted for structures and 2×2 shifted for energies, which are extrapolated from a Gaussian smearing of 0.2 eV. Each energy had a search for lower electronic states. rev-vdW-DF2's also tested for a magnet, and the other methods have spin only where it found one. Wavenumbers are with the slab held still, so by the reduced mass the stretch of a bond to one of its atoms is too low, by up to about half where that atom is much the lighter. Reactants and products are each at their lowest found, and apart, from runs that aren't among those timed here. For a metal complex that any cycle doses, a whole silane, H2, O2, O3 and N2O, that is only among the forms in which it lands from the gas. Atoms count as bonded within 1.22 times the sum of their covalent radii plus 0.1 Å, and hollows of different stacking aren't told apart.", "search": "The learned potential PET-MAD began 36 scans and 80 guesses with the bonds half made, and refined the lowest, which it also tried at 24 other places. Another learned potential climbed from 32 copies of the lowest tops. DFT tried 1 of the lowest paths, and a lower one may exist. Moves between sites and conformers are taken to be faster than the step. One calculator jumped between all these structures, which is the likely cause of any warning on its trajectory's energy.", "known_errors": ["Against 15 barriers of small molecules on Ru, Rh, Ir and NiAl, derived from measurements (three are those of functionals that match molecular beams, one of them RPBE), the mean absolute error was 0.41 eV (46% of the mean size) in rev-vdW-DF2, 0.50 (55%) in r²SCAN+rVV10, 0.35 (39%) in optB88-vdW and 0.16 (18%) in RPBE. On average rev-vdW-DF2 put the 7 from the gas 0.56 eV (77%) too low, the 5 splittings on the surface 0.29 eV (31%) too low and the 3 recombinations 0.28 eV (22%) too high. In rev-vdW-DF2, 29 differences between them of over 0.2 eV (0.87 on average) were 58% off, and 86% had the right sign. So rev-vdW-DF2 missed our pass mark (0.2 eV and 25%, with differences under 50% off and 85% right in sign). RPBE met it. Trends between faces are barely tested. No measured case had a halogen, a precursor or a large ligand, or was on Mo or a silicide.", "In all 26 whole reactions that were checked against tabulated enthalpies (of metal halides, carbonyls and RuO₄), all four methods put the way from the gaseous precursor to the film too far uphill, by a mean 1.6 to 1.9 eV a molecule (47% to 57% of the mean size). Their spread doesn't show this error, and how it's shared among the steps is unknown.", "A random 162 steps were searched again on PET-MAD alone, about three times as hard and from another seed. In rev-vdW-DF2 its top was over 0.1 eV lower (about 14% of a typical barrier) in 24, and that much higher in 11. Only 10 of the lower ones were converged saddles that lead to the products, and those were at most 0.5 eV lower.", "As a test of the program alone, VASP made r²SCAN+rVV10 single points on the same structures for 1099 steps of smaller fragments without spin. Its barriers differed from our DFT code's by a mean 0.004 eV (0.6% of their mean size), and by at most 0.03."], "outcome": "On the lowest proposed path DFT couldn't converge this step's saddle, so the barrier is only an estimate, which may be too high or too low. The top is no stationary point: DFT relaxed it with its reacting coordinates held where PET-MAD's path was highest, and with springs on any other bond within the adsorbate that was about to part. ", "reaction_energy_eV": {"rev-vdW-DF2": -0.32, "optB88-vdW": -0.06, "RPBE": 0.28, "signs": "differ, but only by RPBE's"}, "in_rev-vdW-DF2": {"apart": {"Co(tmeda)Cl*": "Co to 2 Al and 1 Co; Cl to 1 Co", "Al(CH3)3Cl*": "H to 1 Co; Cl to 1 Co", "Al(CH3)2Cl*": "Al to 2 Al and 2 Co; Cl to 1 Co", "Co(tmeda)(CH3)Cl*": "Co to 2 Al and 1 Co; C to 1 Al and 1 Co; H to 1 Co (×2); Cl to 1 Al and 2 Co"}, "at_the_top": {"bonds_to_the_slab_Å": {"Co1–Al(s)": [2.45, 2.46], "Co1–Co(s)": [2.72], "Cl26–Co(s)": [2.3, 2.4], "Cl26–Al(s)": [2.68], "Al27–Al(s)": [3.01], "H33–Co(s)": [1.75], "C36–Al(s)": [2.46], "Cl40–Co(s)": [2.34]}, "own_bonds_Å": {"Co1–N6": 2.18, "C2–N6": 1.49, "N6–C7": 1.48, "N6–C11": 1.49, "C11–C14": 1.52, "Co1–N17": 2.2, "C14–N17": 1.48, "N17–C18": 1.48, "N17–C22": 1.48, "Co1–Cl26": 2.53, "Al27–C28": 1.98, "Al27–C32": 1.98, "C32–H33": 1.15, "Al27–C36": 2.11, "Al27–Cl40": 2.26}, "bader_charge_e": -1.26, "bader_charges_e": {"Co1": 0.02, "C2": 0.29, "N6": -0.94, "C7": 0.29, "C11": 0.3, "C14": 0.31, "N17": -0.94, "C18": 0.29, "C22": 0.29, "Cl26": -0.62, "Al27": 2.31, "C28": -0.67, "C32": -0.74, "C36": -0.8, "Cl40": -0.75}, "work_function_eV": {"clean": 5.01, "with_it": 3.68}, "d_band_centre_of_the_bonded_atoms_when_clean_eV": -0.72, "moment_of_the_cell_μB": 2.71, "largest_move_of_a_slab_atom_Å": 0.17}}, "notes": ["Whatever has over nine atoms other than H is in a wider cell than the rest. Each energy is taken against its own cell's clean slab."], "doubts": ["Some of these results are doubtful; see the notes after them."], "notes_on_the_results": {"doubts": ["Co(tmeda)Cl* has a moment, but r²SCAN+rVV10 would make the whole slab a magnet. So that method ran without spin, and its energy includes rev-vdW-DF2's change with spin, of -0.22 eV.", "Co(tmeda)(CH3)Cl* has a moment, but r²SCAN+rVV10 would make the whole slab a magnet. So that method ran without spin, and its energy includes rev-vdW-DF2's change with spin, of -0.05 eV.", "The top has a moment, but r²SCAN+rVV10 would make the whole slab a magnet. So that method ran without spin, and its energy includes rev-vdW-DF2's change with spin, of -0.39 eV.", "The minimum just before the top, with the reactants side by side, lies 0.21 eV below them apart, so the barrier from there is that much higher."]}, "run_times": ["a search for a fragment's poses with the learned potential PET-MAD (138 atoms): 2,057 s on 16 vCPUs (Intel Xeon).", "a search for a step's saddles with the learned potential PET-MAD (152 atoms): 6,599 s on 16 vCPUs (AMD EPYC).", "rev-vdW-DF2 search for a saddle and its ends in our DFT code, with the learned potential PET-MAD choosing the steps (152 atoms): 23,296 s on 16 vCPUs (Intel Xeon).", "rev-vdW-DF2 relaxation of a slab in our DFT code (112 atoms): 90 s on 16 vCPUs (AMD EPYC).", "rev-vdW-DF2 single point on a slab in our DFT code, with a search for lower electronic states, 4 runs (112 to 152 atoms): 39 to 1,144 s each on 16 vCPUs (AMD EPYC, Intel Xeon).", "r²SCAN+rVV10 single point on a slab in our DFT code, with a search for lower electronic states, 2 runs (112 to 152 atoms): 229 to 495 s each on 16 vCPUs (AMD EPYC, Intel Xeon).", "optB88-vdW single point on a slab in our DFT code, with a search for lower electronic states, 2 runs (112 to 152 atoms): 59 to 2,376 s each on 16 vCPUs (AMD EPYC, Intel Xeon).", "RPBE single point on a slab in our DFT code, with a search for lower electronic states, 2 runs (112 to 152 atoms): 37 to 2,079 s each on 16 vCPUs (AMD EPYC, Intel Xeon).", "searches for saddles and their ends with a learned potential, and not DFT (152 atoms): 92 s on one shared H100.", "rev-vdW-DF2 force constants of an adsorbate by finite differences in our DFT code, 7 runs (152 atoms): 1,358 to 11,878 s each on 16 vCPUs (AMD EPYC, Intel Xeon)."]}